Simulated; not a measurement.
{"formula": "Sr2Pd3InSn4", "space_group": "P-4m2", "property": "Mössbauer parameters", "of": {"nucleus": "119Sn"}, "method": {"name": "r²SCAN", "program": "dft", "known_error": "In our tests its isomer shifts missed 27 measured ones by 0.12 mm/s on average, and its splittings were typically a quarter off, and too large for tin(II)."}, "notes": ["The parameters are for atoms at rest. Velocities are for the γ ray of 23.87 keV. The splitting has the sign of eQVzz, for the excited level's tabulated quadrupole moment Q of −132 mb (Stone, IAEA, INDC(NDS)-0833, 2021). A site's number counts its element's sites in the structure's order.", "The isomer shift is against CaSnO₃ or SnO₂, from the density at the nucleus by a straight line that is fitted to the measured shifts of 27 sites. How well it ranks similar crystals hasn't been tested.", "Spin–orbit coupling is left out, which can move the gradients at and beside In and Sn. In our tests it moved some heavy elements' by next to nothing, and Bi's in Bi₂Se₃ by over half.", "Where the asymmetry is near 1, the signs and Vzz's axis say little."], "structure": {"cell": {"a": 4.581, "c": 11.554}, "sites": [["Sr", "2g", 0, 0.5, 0.2557], ["Pd", "1a", 0, 0, 0], ["Pd", "2g", 0, 0.5, 0.625], ["In", "1b", 0.5, 0.5, 0], ["Sn", "1c", 0.5, 0.5, 0.5], ["Sn", "1d", 0, 0, 0.5], ["Sn", "2g", 0, 0.5, 0.854]], "relaxed_in": "r²SCAN", "starting_structure": "a calculated one from the Alexandria database"}, "values": {"sites": {"Sn1": {"isomer_shift_mm_per_s": 1.85, "quadrupole_splitting_mm_per_s": 1.02, "Vzz_1e21_V_per_m2": -12.3, "asymmetry": 0, "Vzz_axis": "along c"}, "Sn2": {"isomer_shift_mm_per_s": 1.86, "quadrupole_splitting_mm_per_s": 0.87, "Vzz_1e21_V_per_m2": -10.5, "asymmetry": 0, "Vzz_axis": "along c"}, "Sn3": {"isomer_shift_mm_per_s": 1.91, "quadrupole_splitting_mm_per_s": -0.19, "Vzz_1e21_V_per_m2": 2.0, "asymmetry": 0.95, "Vzz_axis": "at right angles to c"}}, "mean_isomer_shift_mm_per_s": 1.88}, "ground_state": {"method": "r²SCAN", "program": "dft", "energy_above_hull_meV_per_atom": 26, "magnetic_order": "none"}, "notes_on_the_results": {"notes": ["At Sn3, a coarser mesh of k-points changes the quadrupole splitting by 0.01 mm/s.", "By Löwdin's projections, Sn1's valence shell holds 1.36 s and 2.72 p electrons, of which the p orbital along the axis of Vzz holds 1.04 electrons, and the two across it 0.84 each on average; Sn2's valence shell holds 1.37 s and 2.72 p electrons, of which the p orbital along the axis of Vzz holds 1.03 electrons, and the two across it 0.84 each on average; Sn3's valence shell holds 1.30 s and 2.83 p electrons, of which the p orbital along the axis of Vzz holds 0.91 electrons, and the two across it 0.96 each on average. These counts move charge from anions to cations, so they compare only between sites with like neighbours, and to about 0.03 electron. In our tests such counts followed large changes of a gradient, but not always those of about 10%. In a few test crystals an s electron was worth about +3.6 mm/s of shift, and a p electron −0.4."]}, "run_times": {"this_property": ["r²SCAN single point with electric field gradients, 2 runs (10 atoms): 20 s (768 k-points) and 30 s (1,620 k-points) on 16 vCPUs (AMD EPYC).", "r²SCAN single point (10 atoms, 384 k-points): 44 s on 4 vCPUs (AMD EPYC).", "Together these used 16 vCPU-minutes."]}}